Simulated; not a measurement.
{"formula": "NdTaO4", "space_group": "P2_1/c", "property": "effective masses", "method": {"name": "r²SCAN without spin–orbit coupling or phonons, as the bare bands' conductivity masses, averaged over each edge's carriers at 300 K", "program": "Our DFT code and BoltzTraP2 26.3.1"}, "notes": ["A carrier's mass is the harmonic mean over directions.", "The distance to the next band is the least at one k-point, among the states within 0.1 eV of the edge.", "Spin–orbit coupling on its heavy atoms can change the masses markedly.", "Real 4f levels, which are left out, can lie within the gap, and then take the place of a band edge.", "Coordinates of k are in the reciprocal axes of the conventional cell.", "The remaining notes are on the crystal's structure and ground state.", "A real form can lie above another if it is made at high pressure or temperature. DFT can also misrank two forms, as r²SCAN puts rutile above anatase, and hcp Co above bcc.", "Nd is calculated as trivalent, with its 4f electrons held in the core, so their moment and levels are left out. Its PAW file is pslibrary's, regenerated with an added f projector that was set by agreement with VASP.", "The gap in r²SCAN is usually too narrow, but the 4f levels that are left out, above all Pr's and Tb's, can really lie inside a wide gap, and make the real one narrower still.", "The ground state's values with spin–orbit coupling are our DFT code's without it, plus the changes that VASP finds in r²SCAN, since our DFT code can't add it with our PAW files that hold 4f electrons in the core."], "caution": "Some of these results are doubtful; see the notes after them.", "structure": {"cell": {"a": 7.615, "b": 5.489, "c": 7.721, "beta": 99.99}, "sites": [["Nd", "4e", 0.152, 0.223, 0.3987], ["Ta", "4e", 0.3346, 0.7316, 0.1932], ["O", "4e", 0.1166, 0.5145, 0.1698], ["O", "4e", 0.1691, 0.5092, 0.6298], ["O", "4e", 0.3333, 0.6502, 0.9438], ["O", "4e", 0.4412, 0.0914, 0.7984]], "relaxed_in": "r²SCAN", "starting_structure": "a calculated one from the Materials Project"}, "values": {"electron_mass_mₑ": 1.4, "electron_masses_by_direction_mₑ": {"at 4° from the normal to the ab plane": 0.62, "along b": 2.9, "at 4° from a": 4.1}, "electron_density_of_states_mass_mₑ": 3.1, "effective_density_of_conduction_states_at_300_K_per_cm3": 1.4e+20, "conduction_bottom_at": "near k = (0.5, 0.43, 0)", "distance_to_the_next_conduction_band_eV": 0.0, "hole_mass_mₑ": 3.7, "hole_masses_by_direction_mₑ": {"along b": 2.9, "at 2° from [101]": 3.4, "along [10−1]": 5.7}, "hole_density_of_states_mass_mₑ": 5.4, "effective_density_of_valence_states_at_300_K_per_cm3": 3.1e+20, "valence_top_at": "near k = (0.24, 0, −0.32)", "distance_to_the_next_valence_band_eV": 0.0}, "ground_state": {"method": "r²SCAN", "program": "our DFT code", "energy_above_hull_meV_per_atom": 17, "magnetic_order_without_4f_moments": "none"}, "notes_on_the_results": {"notes": ["The remaining notes are on the crystal's structure and ground state.", "The crystal lies 17 meV per atom above another structure of this formula, one from the Materials Project in space group P2/c."], "on_the_method": {"known_error": "We have no test on bands as narrow as its holes', whose masses depend strongly on the functional, and whose real carriers often hop as small polarons."}}, "run_times": {"this_property": ["Our DFT code, r²SCAN single point with band energies, 5 runs (24 atoms, 32 k-points): from 12 s (bands at 55 k-points) to 28 s (bands at 320 k-points) on 16 vCPUs (AMD EPYC), summing to 1.8 min.", "Our DFT code, r²SCAN single point with band energies (24 atoms, 32 k-points, bands at 2 k-points): 15 s on 4 vCPUs (AMD EPYC).", "BoltzTraP2, band interpolation and Boltzmann transport (24 atoms, 14 bands, 565 irreducible k-points): 12 s on 4 vCPUs (AMD EPYC).", "Together these used 30 vCPU-minutes."]}}